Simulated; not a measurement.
{"formula": "Rb2Al2Sb2O7", "space_group": "P-3m1", "property": "dielectric response", "method": {"name": "r²SCAN perturbation theory, at 0 K", "program": "dft", "known_error": "In our tests against measurements, in r²SCAN, electronic permittivities of main-group and closed-shell compounds were typically 4% too high (65 crystals), and static ones under 20 were 4% off (85, mostly measured at room temperature)."}, "notes": ["The indices and the reflectance, at normal incidence, hold well below the gap and above the vibrations, and the polarisability is by Clausius and Mossotti's relation. A single permittivity is a mean over directions, and the single index and the reflectance follow from the mean electronic permittivity. The principal indices are listed lowest first, and the birefringence is their spread.", "Tensors have x along a and y in the plane of a and b, and a Born tensor is that of the atom at its site's listed position, with a row for each direction of the field. An element's sites are numbered in the structure's order.", "The listed frequencies are harmonic, at Γ and transverse, with each degenerate set given once. Stability away from Γ wasn't calculated.", "The values leave out spin–orbit coupling.", "The remaining notes are on the crystal's structure and ground state.", "The gap in r²SCAN is typically 20 to 30% too narrow, by our tests."], "values": {"static_permittivity": 6.59, "electronic_permittivity": 3.0, "ionic_permittivity": 3.6, "refractive_index": 1.73, "principal_refractive_indices": [1.666, 1.762, 1.762], "birefringence": 0.097, "reflectance_below_the_gap": 0.072, "electronic_polarisability_Å3_per_formula_unit": 22.4, "static_permittivity_tensor": [[7.45, 0, 0], [0, 7.45, 0], [0, 0, 4.89]], "electronic_permittivity_tensor": [[3.11, 0, 0], [0, 3.11, 0], [0, 0, 2.77]], "born_charges_e": [{"site": "Rb", "mean": 1.25, "tensor": [[1.18, 0, 0], [0, 1.18, 0], [0, 0, 1.38]]}, {"site": "Al", "mean": 2.73, "tensor": [[3.11, 0, 0], [0, 3.11, 0], [0, 0, 1.96]]}, {"site": "Sb", "mean": 2.39, "tensor": [[2.61, 0, 0], [0, 2.61, 0], [0, 0, 1.95]]}, {"site": "O1", "mean": -1.85, "tensor": [[-1.76, 0, 0], [0, -1.76, 0], [0, 0, -2.03]]}, {"site": "O2", "mean": -1.82, "tensor": [[-2.42, 0.72, -0.4], [0.72, -1.6, 0.23], [-0.14, 0.08, -1.43]]}], "infrared_active_frequencies_cm-1": [87, 108, 108, 230, 262, 371, 526, 535, 726, 809, 1009], "permittivity_that_each_adds": [0.36, 0.45, 1.31, 0.01, 0.1, 0.55, 0.0, 0.21, 0.57, 0.0, 0.03], "other_optical_frequencies_cm-1": [46, 88, 100, 112, 112, 126, 232, 349, 427, 519, 665, 727, 822], "highest_polar_longitudinal_frequency_cm-1": 1028}, "structure": {"cell": {"a": 5.686, "c": 8.399}, "sites": [["Rb", "2d", "1/3", "2/3", 0.4071], ["Al", "2c", 0, 0, 0.2037], ["Sb", "2d", "1/3", "2/3", 0.848], ["O", "1a", 0, 0, 0], ["O", "6i", 0.1679, 0.8321, 0.7202]], "relaxed_in": "r²SCAN", "starting_structure": "a calculated one from the Materials Project"}, "ground_state": {"method": "r²SCAN", "program": "dft", "energy_above_hull_meV_per_atom": 0, "magnetic_order": "none"}, "notes_on_the_results": {"notes": ["Of the 3.60 that the ions add to the mean permittivity, 1.31 comes from the vibration at 108 cm⁻¹ (kinetic energy 78% O and 10% Al), 0.57 from that at 726 cm⁻¹ (73% O and 25% Al) and 0.55 from that at 371 cm⁻¹ (82% O and 18% Al). The lowest vibration that adds 0.1 or more is at 87 cm⁻¹ (67% Rb and 27% Sb), and adds 0.36. The polar vibrations' mean frequency, weighted by what each adds and taken over inverse squares, is 132 cm⁻¹.", "The lowest optical vibration's kinetic energy is 64% Sb, 17% O and 13% Rb, and the highest one's 80% O and 20% Al.", "The structure's symmetry forbids piezoelectricity."]}, "run_times": {"this_property": ["r²SCAN DFPT Γ-point phonons, permittivity and Born charges with their ground state (13 atoms, 48 k-points, further k-points of its own for the field's response): 41 s on 4 vCPUs (AMD EPYC)."]}}